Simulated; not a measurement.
{"step": "ZrF4* + AlI2* → AlFI2* + ZrF3*", "face": "D0₂₃-ZrAl₃(110)", "about": "Part of a network of reactions for the thermal atomic layer deposition of ZrAl3 on itself. The slab was cut from the crystal at rev-vdW-DF2's lattice (a = 4.007, c = 17.296 Å), and is 8.6 Å thick, with its lowest 57% of atoms held and Al outermost. In rev-vdW-DF2 it had the lowest surface energy of 26 endings of 5 low-index faces that aren't polar, each in its smallest cell, at chemical potentials midway between those of the film's equilibria with its two neighbouring solids. In rev-vdW-DF2's tests of this slab with Cl, CO and an adatom, a finer k-mesh than the energies' moved an energy of adsorption by up to 0.03 eV (1.9%), a wider cell (where the site was the same) by 0.01 eV (0.7%), and more held layers by 0.05 eV (3.6%), where the percentages are of those energies' mean size. The film is taken to be this form of the crystal, though it may grow in another, or be amorphous.", "method": "Plane-wave PAW DFT in our DFT code. rev-vdW-DF2 made the structures and vibrations, from starts that learned potentials proposed, and r²SCAN+rVV10, optB88-vdW and RPBE are single points on those structures. optB88-vdW is close kin to rev-vdW-DF2, so their agreement shows little, and RPBE has no dispersion, so it binds large fragments too weakly. A star marks what is adsorbed. Each fragment is alone in its cell on a clean face, where a film that grows is crowded and rough. Energies are electronic, with no zero-point energy unless they say so. The slab is Al66Zr18, with its lowest 48 atoms held, in a cell of 1.47 nm² by 25 Å, with a dipole correction. Its k-mesh is 2×2 shifted for structures and 3×3 shifted for energies, which are extrapolated from a Gaussian smearing of 0.2 eV. Each energy had a search for lower electronic states. rev-vdW-DF2's also tested for a magnet, and the other methods have spin only where it found one. Wavenumbers are with the slab held still, so by the reduced mass the stretch of a bond to one of its atoms is too low, by up to about half where that atom is much the lighter. Reactants and products are each at their lowest found, and apart, from runs that aren't among those timed here. For a metal complex that any cycle doses, a whole silane, H2, O2, O3 and N2O, that is only among the forms in which it lands from the gas. Atoms count as bonded within 1.22 times the sum of their covalent radii plus 0.1 Å, and hollows of different stacking aren't told apart.", "search": "The learned potential PET-MAD began 18 scans and 40 guesses with the bonds half made, and refined the lowest, which it also tried at 24 other places. Another learned potential climbed from 32 copies of the lowest tops. DFT tried 3 of the lowest paths, and a lower one may exist. Moves between sites and conformers are taken to be faster than the step. One calculator jumped between all these structures, which is the likely cause of any warning on its trajectory's energy.", "known_errors": ["Against 15 barriers of small molecules on Ru, Rh, Ir and NiAl, derived from measurements (three are those of functionals that match molecular beams, one of them RPBE), the mean absolute error was 0.41 eV (46% of the mean size) in rev-vdW-DF2, 0.50 (55%) in r²SCAN+rVV10, 0.35 (39%) in optB88-vdW and 0.16 (18%) in RPBE. On average rev-vdW-DF2 put the 7 from the gas 0.56 eV (77%) too low, the 5 splittings on the surface 0.29 eV (31%) too low and the 3 recombinations 0.28 eV (22%) too high. In rev-vdW-DF2, 29 differences between them of over 0.2 eV (0.87 on average) were 58% off, and 86% had the right sign. So rev-vdW-DF2 missed our pass mark (0.2 eV and 25%, with differences under 50% off and 85% right in sign). RPBE met it. Trends between faces are barely tested. No measured case had a halogen, a precursor or a large ligand, or was on Mo or a silicide.", "In all 26 whole reactions that were checked against tabulated enthalpies (of metal halides, carbonyls and RuO₄), all four methods put the way from the gaseous precursor to the film too far uphill, by a mean 1.6 to 1.9 eV a molecule (47% to 57% of the mean size). Their spread doesn't show this error, and how it's shared among the steps is unknown.", "A random 162 steps were searched again on PET-MAD alone, about three times as hard and from another seed. In rev-vdW-DF2 its top was over 0.1 eV lower (about 14% of a typical barrier) in 24, and that much higher in 11. Only 10 of the lower ones were converged saddles that lead to the products, and those were at most 0.5 eV lower.", "As a test of the program alone, VASP made r²SCAN+rVV10 single points on the same structures for 1099 steps of smaller fragments without spin. Its barriers differed from our DFT code's by a mean 0.004 eV (0.6% of their mean size), and by at most 0.03."], "outcome": "The top is a saddle that was converged on DFT's forces, with a negative curvature along its mode. DFT relaxations from its two sides gave the structures before and after it. Those could stop at 0.05 eV/Å, so either may be a shelf and no true minimum.", "top_above_the_reactants_eV": {"rev-vdW-DF2": 0.84, "r²SCAN+rVV10": 0.9, "optB88-vdW": 0.83, "RPBE": 0.63, "range": "0.27 eV, 34% of their mean size (0.07 eV without RPBE)"}, "reaction_energy_eV": {"rev-vdW-DF2": 0.54, "r²SCAN+rVV10": 0.52, "optB88-vdW": 0.52, "RPBE": 0.37, "range": "0.17 eV, 35% of their mean size (0.02 eV without RPBE)", "signs": "agree"}, "rates": {"about": "By transition-state theory, at kT/h over the highest in free energy of the top and the two sides, with no tunnelling, diffusion or count of equivalent paths. Where two fragments meet, a constant is per site, and is to be multiplied by both coverages. The adsorbate's atoms vibrate harmonically on a rigid slab, with imaginary modes and those under 50 cm⁻¹ raised to that, which understates the entropy of what is loosely bound.", "°C": [200, 300, 400], "forward": {"rev-vdW-DF2_zero_point_change_to_the_top_eV": -0.01, "rev-vdW-DF2_prefactor_over_the_top_at_300_°C_per_s": "2.5e+13", "log10_rate_constant_per_s": {"rev-vdW-DF2": [4.5, 6.1, 7.2], "r²SCAN+rVV10": [3.9, 5.6, 6.8], "optB88-vdW": [4.6, 6.2, 7.3], "RPBE": [6.8, 8.0, 8.8], "range": [2.9, 2.4, 2.0], "range_without_RPBE": [0.7, 0.6, 0.5]}}, "backward": {"rev-vdW-DF2_zero_point_change_to_the_top_eV": -0.01, "rev-vdW-DF2_prefactor_over_the_top_at_300_°C_per_s": "8.3e+12", "log10_rate_constant_per_s": {"rev-vdW-DF2": [9.8, 10.4, 10.8], "r²SCAN+rVV10": [9.0, 9.7, 10.2], "optB88-vdW": [9.7, 10.3, 10.7], "RPBE": [10.3, 10.8, 11.1], "range": [1.3, 1.1, 0.9], "range_without_RPBE": [0.8, 0.7, 0.6]}}}, "in_rev-vdW-DF2": {"apart": {"ZrF4*": "Zr to 4 Al and 1 Zr; F to 1 Al (×4)", "AlI2*": "Al to 4 Al and 1 Zr; I to 1 Al (×2)", "AlFI2*": "Al to 3 Al and 1 Zr; F to 1 Al; I to 1 Al (×2)", "ZrF3*": "Zr to 5 Al; F to 1 Al (×2)"}, "along_the_path": {"before": {"eV_against_the_top_on_the_structures_mesh": -0.76, "parting_Zr1–F3_Å": 2.11, "forming_F3–Al6_Å": 3.24, "bonded": "Zr to 4 Al and 1 Zr; F to 1 Al (×4); Al to 4 Al and 1 Zr; I to 1 Al (×2)"}, "top": {"eV_against_the_top_on_the_structures_mesh": 0.0, "parting_Zr1–F3_Å": 3.41, "forming_F3–Al6_Å": 1.86, "bonded": "Zr to 3 Al and 1 Zr; F to 1 Al (×2); Al to 3 Al and 1 Zr; I to 1 Al (×2)"}, "after": {"eV_against_the_top_on_the_structures_mesh": 0.0, "parting_Zr1–F3_Å": 3.53, "forming_F3–Al6_Å": 1.86, "bonded": "Zr to 2 Al and 1 Zr; F to 1 Al (×2); Al to 3 Al and 1 Zr; I to 1 Al (×2)"}}, "at_the_top": {"bonds_to_the_slab_Å": {"Zr1–Al(s)": [2.96, 3.03, 3.51], "Zr1–Zr(s)": [3.27], "F3–Al(s)": [1.91], "F5–Al(s)": [1.9], "Al6–Al(s)": [2.78, 2.95, 2.97], "Al6–Zr(s)": [2.8], "I7–Al(s)": [2.85], "I8–Al(s)": [2.97]}, "own_bonds_Å": {"Zr1–F2": 1.92, "Zr1–F4": 1.91, "Zr1–F5": 2.09, "F3–Al6": 1.86, "Al6–I7": 2.69, "Al6–I8": 2.65}, "bader_charge_e": -1.38, "bader_charges_e": {"Zr1": 2.04, "F2": -0.68, "F3": -0.97, "F4": -0.69, "F5": -0.85, "Al6": 1.17, "I7": -0.71, "I8": -0.69}, "work_function_eV": {"clean": 4.21, "with_it": 4.66}, "d_band_centre_of_the_bonded_atoms_when_clean_eV": 1.24, "largest_move_of_a_slab_atom_Å": 0.14, "wavenumbers_cm-1": "14i 25 33 42 60 64 69 72 83 96 97 126 150 162 170 181 269 283 304 313 419 449 606 625", "structure_Å": "Zr1 0.00 0.00 1.72; F2 -0.62 -1.45 2.81; F3 -0.40 3.38 1.57; F4 1.35 0.95 2.68; F5 -1.88 0.90 1.66; Al6 -0.54 5.21 1.29; I7 -2.67 5.67 2.87; I8 1.67 5.72 2.66; Zr(s) 0.56 0.42 -1.47; Al(s) 3.05 -0.05 0.00; Al(s) 1.15 -2.13 0.01; Al(s) -2.12 0.98 -0.22; Al(s) -0.02 2.95 -0.25; Zr(s) -0.63 5.60 -1.48; Al(s) -3.09 6.05 0.08; Al(s) 2.01 5.08 -0.22"}}, "run_times": ["a search for a fragment's poses with the learned potential PET-MAD (89 atoms): 820 s on 16 vCPUs (AMD EPYC).", "a search for a step's saddles with the learned potential PET-MAD (92 atoms): 1,339 s on 16 vCPUs (AMD EPYC).", "rev-vdW-DF2 search for a saddle and its ends in our DFT code, with the learned potential PET-MAD choosing the steps, 2 runs (92 atoms): 422 to 966 s each on 16 vCPUs (Intel Xeon).", "rev-vdW-DF2 relaxation of a slab in our DFT code (84 atoms): 34 s on 16 vCPUs (Intel Xeon).", "rev-vdW-DF2 single point on a slab in our DFT code, with a search for lower electronic states, 3 runs (84 to 92 atoms): 63 to 272 s each on 16 vCPUs (AMD EPYC, Intel Xeon).", "r²SCAN+rVV10 single point on a slab in our DFT code, with a search for lower electronic states, 2 runs (84 to 92 atoms): 99 to 156 s each on 16 vCPUs (AMD EPYC, Intel Xeon).", "optB88-vdW single point on a slab in our DFT code, with a search for lower electronic states, 2 runs (84 to 92 atoms): 38 to 56 s each on 16 vCPUs (AMD EPYC).", "RPBE single point on a slab in our DFT code, with a search for lower electronic states, 2 runs (84 to 92 atoms): 31 to 74 s each on 16 vCPUs (AMD EPYC, Intel Xeon).", "searches for saddles and their ends with a learned potential, and not DFT (92 atoms): 25 s on one shared H100.", "rev-vdW-DF2 force constants of an adsorbate by finite differences in our DFT code, 2 runs (92 atoms): 540 to 587 s each on 16 vCPUs (Intel Xeon)."]}